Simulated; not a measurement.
{"formula": "TeI4", "space_group": "I4_1/amd", "property": "a calculation that gave no result", "of": "a U for most anions' p and metals' d shells, and the gap", "method": {"name": "ACBN0, starting from the crystal as relaxed in r²SCAN+rVV10", "program": "Octopus 16.4", "in_general": "ACBN0 gives most anions' p shells and most metals' filled or filling d shells a U, from their Hartree–Fock energy, self-consistently in PBEsol without spin–orbit coupling. Its orbitals aren't orthogonalised, which can change gaps by 1 eV. A magnet starts from its ground state's order, and its orbitals' states aren't searched. On 67 crystals, four magnetic, our tests missed measured gaps by 0.5 eV on average, and by up to 2.4. Our own scripts read the gaps from them."}, "notes": ["Its times may leave out other runs that it had begun."], "structure": {"origin_choice": 2, "cell": {"a": 16.895, "c": 11.79}, "sites": [["Te", "16h", 0, 0.1106, 0.229], ["I", "16h", 0, 0.12, 0.5051], ["I", "16h", 0, 0.1261, -0.005], ["I", "32i", 0.1237, 0.0015, 0.2399]], "relaxed_in": "r²SCAN+rVV10", "starting_structure": "a calculated one from the Materials Project"}, "notes_on_the_results": {"notes": ["The calculation was stopped at our limit on time or memory, which doesn't show that ACBN0 fails here."]}, "run_times": {"this_calculation": ["Octopus, PBEsol ACBN0 self-consistent DFT+U ground state, unfinished (40 atoms, 2×2×2 k-mesh, 70×78×78 real-space grid): 9.8 h on 60 vCPUs (Intel Xeon)."]}}